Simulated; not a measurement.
{"formula": "Co4GaAl3", "space_group": "Pmmm", "property": "magnetocrystalline anisotropy and orbital moments", "method": {"name": "r²SCAN with spin–orbit coupling, in the projected form, by second variation, summed by tetrahedra", "program": "dft", "known_error": "On 20 ferromagnetic metals in our tests, given their measured structures and orders, it had the measured easy direction for 16 and the anisotropy constant within a factor of two for 10, but another order can reverse its sign. r²SCAN has no unique form for spins that can tilt. On 60 random magnets with small cells, in the DFT code but with smearing, older PAW data and coarser k-meshes, the spin–orbit part in its multicollinear form, which we trust less, differed from the projected form's by a median of 21%, and had the other sign for 6. In the projected form, second variation came within 10% of self-consistent runs for 56 of the 58 of those that had both."}, "notes": ["The anisotropy is for 0 K, and includes the dipolar energy. We haven't tested the orbital moments against measurements.", "The remaining notes are on the crystal's structure and ground state.", "r²SCAN can give a metal moments that are too large, or that the real one lacks, and can choose the wrong order."], "structure": {"cell": {"a": 2.899, "b": 3.974, "c": 7.951}, "sites": [["Co", "1a", 0, 0, 0], ["Co", "1c", 0, 0, 0.5], ["Co", "2r", 0, 0.5, 0.25], ["Ga", "1f", 0.5, 0.5, 0], ["Al", "1h", 0.5, 0.5, 0.5], ["Al", "2s", 0.5, 0, 0.2519]], "relaxed_in": "r²SCAN", "starting_structure": "a calculated one from the Alexandria database"}, "values": {"anisotropy_constant_MJ_per_m3": 0.13, "anisotropy_energy_meV_per_magnetic_atom": 0.018, "easy_axis": "a", "hard_axis": "c", "direction_is_clear_of_the_k_point_error": true, "orbital_moments_μB": {"spins along a": {"Co1": 0.027, "Co2": 0.02, "Co3": 0.024}, "spins along b": {"Co1": 0.034, "Co2": 0.028, "Co3": 0.032}}}, "ground_state": {"method": "r²SCAN", "program": "dft", "energy_above_hull_meV_per_atom": 0, "magnetic_order": "ferrimagnetic", "kind_of_order_is_decided_in_this_method": false}, "notes_on_the_results": {"notes": ["In the calculated order, spins are opposed in all of the Co1–Co3 pairs at 2.81 Å and in all of the Co2–Co3 pairs at 2.81 Å. An element's sites are numbered as they come in the structure. The real crystal's pattern can be another.", "Spin–orbit coupling is added to the collinear state by second variation. In r²SCAN the spin moments within atomic spheres are Co1 0.73, Co2 0.64, Co3 −0.69 μB.", "The easiest direction is a. Spins along b cost 0.0180 meV per magnetic atom more, and along c, the hardest, 0.0189. The barrier between the first two is K = 0.126 MJ/m³, to within about 0.005 from the k-points and how they are summed.", "In meV per magnetic atom, the energy along b less that along a is made of +0.0157 from spin–orbit coupling in second variation with smearing, −0.0010 from removing the smearing and +0.0033 from the dipolar fields between the atoms (without a sample's shape). Half the change in each element's spin–orbit energy is Co +0.0161, Ga −0.0006, Al +0.0001. That splits what two elements cause together equally between them, and would add up to the first part if second order were exact.", "Orbital moments are means over a site's atoms, projected on orthogonalised (Löwdin) atomic orbitals, in second variation, and positive where parallel to the atom's spin.", "The dipolar part is summed over the spin density of the run without spin–orbit coupling. It leaves out each atom's field on itself, taking an atom to be all the points that lie nearest to it. With touching spheres as the atoms, it would be +0.0026 meV per magnetic atom, in place of +0.0033.", "In its projected form, r²SCAN sees the spin density only along the direction that is being tested, so a tilt of the spins away from that direction has no exchange field.", "The finest k-mesh has 4,096 points. The directions' energies are summed on it by tetrahedra, which have no smearing but converge more slowly with the k-mesh. The density, the spin and orbital moments and the elements' shares have a Gaussian smearing of 0.1 eV. The PAW data and the cutoff, of 561 eV, are the defaults of the DFT code."]}, "run_times": {"this_property": ["r²SCAN single point (8 atoms, 512 k-points, spin-polarised): 22 s on 4 vCPUs (Intel Xeon).", "NumPy and SciPy, dipolar sum over the spin density: 5 s on 4 vCPUs (Intel Xeon).", "r²SCAN single point with force-theorem magnetic anisotropy, continued from the converged state (8 atoms, 512 k-points, 4,096-point k-mesh for the non-self-consistent bands, spin-polarised): 3.2 min on 4 vCPUs (Intel Xeon).", "Together these used 15 vCPU-minutes."]}}